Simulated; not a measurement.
{"formula": "Sr2Pd4CuAs3", "space_group": "P-4m2", "property": "electric field gradients and quadrupole couplings", "method": {"name": "r²SCAN", "program": "dft", "known_error": "In our tests on 74 crystals, 83 quadrupole couplings of various elements lay typically 10% from the measured ones, and within 25% four times in five, though small ones can be far off."}, "notes": ["The gradients are for atoms at rest. Vzz is the tensor's principal value of largest size. A coupling is the size of eQVzz/h, for the isotope's tabulated quadrupole moment Q (Stone, IAEA, INDC(NDS)-0833, 2021). A site's number counts its element's sites in the structure's order."], "caution": "Some of these results are doubtful; see the notes after them.", "structure": {"cell": {"a": 4.4, "c": 10.024}, "sites": [["Sr", "2g", 0, 0.5, 0.2532], ["Pd", "1a", 0, 0, 0], ["Pd", "1b", 0.5, 0.5, 0], ["Pd", "2g", 0, 0.5, 0.6191], ["Cu", "1c", 0.5, 0.5, 0.5], ["As", "1d", 0, 0, 0.5], ["As", "2g", 0, 0.5, 0.8677]], "relaxed_in": "r²SCAN", "starting_structure": "a calculated one from the Alexandria database"}, "values": {"sites": {"Sr": {"Vzz_1e21_V_per_m2": -0.36, "asymmetry": 0.34, "isotope": "87Sr", "quadrupole_coupling_size_MHz": 2.62, "highest_NQR_line_MHz": 0.433}, "Pd1": {"Vzz_1e21_V_per_m2": null}, "Pd2": {"Vzz_1e21_V_per_m2": null}, "Pd3": {"Vzz_1e21_V_per_m2": null}, "Cu": {"Vzz_1e21_V_per_m2": 2.88, "asymmetry": 0.0, "Vzz_axis": "along c", "isotope": "63Cu", "quadrupole_coupling_size_MHz": 15.3, "highest_NQR_line_MHz": 7.67}, "As1": {"Vzz_1e21_V_per_m2": -4.52, "asymmetry": 0.0, "isotope": "75As", "quadrupole_coupling_size_MHz": 34.0, "highest_NQR_line_MHz": 17.0}, "As2": {"Vzz_1e21_V_per_m2": 1.59, "asymmetry": 0.54, "isotope": "75As", "quadrupole_coupling_size_MHz": 12.0, "highest_NQR_line_MHz": 6.28}}}, "ground_state": {"method": "r²SCAN", "program": "dft", "energy_above_hull_meV_per_atom": 46, "magnetic_order": "none"}, "notes_on_the_results": {"notes": ["In 10²¹ V/m², Vzz comes out as +3.53 (asymmetry 0.00) at Pd1, +3.76 (asymmetry 0.00) at Pd2 and +7.62 (asymmetry 0.14) at Pd3. That isn't given as a value, since it's what is left of large parts that cancel, on which our codes have disagreed.", "By Löwdin's projections, Cu's d orbitals hold 9.81 electrons, and dxy + dx²−y² − (dxz + dyz)/2 − dz² is 0.00, with z along the axis of Vzz. These counts move charge from anions to cations, so they compare only between sites with like neighbours, and to about 0.03 electron. A positive imbalance makes Vzz more positive, but uneven p orbitals, which aren't counted, often outweigh it.", "At Sr, As1 and As2, a coarser mesh of k-points may change the gradient by up to a quarter, or by 0.04 × 10²¹ V/m² where it is small."]}, "run_times": {"this_property": ["r²SCAN single point with electric field gradients (10 atoms, 2,028 k-points): 38 s on 16 vCPUs (AMD EPYC).", "r²SCAN single point with electric field gradients (10 atoms, 968 k-points): 76 s on 4 vCPUs (AMD EPYC).", "r²SCAN single point (10 atoms, 486 k-points): 72 s on 4 vCPUs (AMD EPYC).", "Together these used 20 vCPU-minutes."]}}